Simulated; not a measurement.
{"formula": "HfO2", "space_group": "Pnma", "property": "point defect", "of": {"defect": "V on Hf's site"}, "method": {"name": "HSE06 supercell at one k-point, with the atoms held where r²SCAN left them after a search in PBEsol, and corrected for its size", "program": "VASP 6.6.1, with our DFT code for the band gap and the permittivities, and pydefect 0.10.1 for the correction", "known_error": "Twelve levels of V to Ni in five semiconductors, none an oxide or halide, lay 0.2 eV too near the valence band on average and up to 0.75."}, "notes": ["Charges from +1 to −3 were calculated, in a supercell of 96 atoms whose images lie 10.8 Å apart. There, at one mean-value k-point, away from Γ, VASP relaxed 26 defect structures with PBEsol, and then, with r²SCAN, the best at each charge that the defect held. A relaxation stops, often at its first step in the second functional, once it is predicted to gain under 4 meV more in the first or 8 meV in the second, and that gain is counted. One that runs out of steps may have up to 50 meV left. The size correction (after Kumagai and Oba) uses a static permittivity of 25 to 27 by axis.", "Where V has a partly filled d or f shell, its levels are less sure, since its structures and spins come from semilocal functionals, and a hybrid too can misplace such a shell.", "Only the nearest neighbours are listed, so longer bonds may be left out.", "The remaining notes are on the crystal's structure and ground state.", "The gap in r²SCAN is typically 20 to 30% too narrow, by our tests."], "caution": "Some of these results are doubtful; see the notes after them.", "structure": {"cell": {"a": 5.541, "b": 3.317, "c": 6.468}, "sites": [["Hf", "4c", 0.2479, 0.25, 0.109], ["O", "4c", 0.3602, 0.25, 0.4244], ["O", "4c", 0.4775, 0.25, 0.8404]], "relaxed_in": "r²SCAN", "starting_structure": "a calculated one from the Materials Project"}, "values": {"host_band_gap_eV": 4.98, "stable_charges": [1, 0, -1, -2], "transition_levels": [{"charges": "+1/0", "above_valence_band_eV": 1.01, "below_conduction_band_eV": 3.97}, {"charges": "0/-1", "above_valence_band_eV": 1.87, "below_conduction_band_eV": 3.11}, {"charges": "-1/-2", "above_valence_band_eV": 4.21, "below_conduction_band_eV": 0.77}]}, "ground_state": {"method": "r²SCAN", "program": "our DFT code", "energy_above_hull_meV_per_atom": 116, "magnetic_order": "none"}, "notes_on_the_results": {"notes": ["VASP then ran HSE06 on five of the defect's structures and on the perfect cell, with the atoms held. Those are the states that were stable in r²SCAN or might become so, with any other spin that lay lowest in PBEsol but that neither of the two could hold, and the hybrid hasn't tested any other charge. The valence-band top is the perfect cell's highest level, moved by r²SCAN's step from its k-point to the true top, and the gap of 5.0 eV is HSE06's by our DFT code. These values leave out spin–orbit coupling, which narrows the ground state's gap by 0.05 eV.", "As the Fermi level rises through the gap, the defect's charge goes from +1 to 0, then −1, then −2. (+1/0) lies 1.01 eV above the valence-band top and 3.97 eV below the conduction-band bottom. (0/−1) lies 1.87 eV above the valence-band top and 3.11 eV below the conduction-band bottom. (−1/−2) lies 4.21 eV above the valence-band top and 0.77 eV below the conduction-band bottom.", "Counting from the valence-band top, the study from r²SCAN's energies, in the same gap, has (+1/0) at 1.61 eV; (0/−1) at 2.26 eV; (−1/−2) at 4.26 eV.", "At a charge of +1, it has 7 O at 1.98 to 2.09 Å, where Hf had 9 O at 2.13 to 2.56 Å (of which 2 O are now 2.83 Å away). At a charge of 0, with one unpaired electron and 87% of the atoms' spin on one V, it has 7 O at 1.94 to 2.20 Å, where Hf had 9 O at 2.13 to 2.56 Å (of which 2 O are now 2.83 to 2.98 Å away). At a charge of −1, with two unpaired electrons and 95% of the atoms' spin on one V, it has 7 O at 1.94 to 2.26 Å, where Hf had 9 O at 2.13 to 2.56 Å (of which 2 O are now 2.95 Å away), and lies 0.3 Å off the site. At a charge of −2, with three unpaired electrons and 95% of the atoms' spin on one V, it has 6 O at 2.00 to 2.23 Å, where Hf had 9 O at 2.13 to 2.56 Å (of which 3 O are now 2.61 to 2.98 Å away), and lies 0.3 Å off the site.", "In HSE06 some of the charge is in a band at a charge of −3, so that state is left out.", "HSE06 often makes so wide a gap too narrow, by a few tenths of an eV or, in the widest, by over 2 eV, so levels may lie further from one edge or both than is given, and one just inside the true gap may be missed.", "The remaining notes are on the crystal's structure and ground state.", "The crystal lies 116 meV per atom above another structure of this formula, a measured one (COD 1528988) in space group P2_1/c."]}, "run_times": {"this_property": ["Our DFT code, r²SCAN single point (12 atoms, 72 k-points): 4 s on 4 vCPUs (Intel Xeon 6975P-C).", "Our DFT code, HSE06 single point (12 atoms, 54 k-points): 21 s on 16 vCPUs (AMD EPYC).", "Our DFT code, r²SCAN single point with band energies (12 atoms, 250 k-points, bands at 4 k-points): 8 s on 4 vCPUs (AMD EPYC 9R45).", "Our DFT code, r²SCAN DFPT Γ-point phonons, permittivity and Born charges with their ground state (12 atoms, 72 k-points, further k-points of its own for the field's response): 21 s on 16 vCPUs (AMD EPYC).", "pydefect, finite-size charge corrections, 31 runs: 2 to 3 s each on 4 vCPUs, summing to 65 s.", "Its runs, timed or not, include those on the perfect crystal, and the semilocal search for the defect's structures."]}}